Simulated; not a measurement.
{"formula": "Ag2FeF6", "space_group": "C2/m", "property": "magnetocrystalline anisotropy and orbital moments", "method": {"name": "r²SCAN with spin–orbit coupling, by second variation with a local stand-in for r²SCAN's exchange–correlation kernel in the spins' response", "program": "dft", "known_error": "On 20 ferromagnetic metals in our tests, given their measured structures and orders, it had the measured easy direction for 15 and the anisotropy constant within a factor of two for 10, but another order can reverse its sign."}, "notes": ["The finest k-mesh has 2,688 points, with 77 empty bands and a smearing of 0.1 eV.", "An element's sites are numbered as they come in the structure.", "The remaining notes are on the crystal's structure and ground state.", "r²SCAN+U can choose the wrong magnetic order, or give one to a crystal that really has none."], "caution": "The crystal's structure or ground state is in some doubt; see the notes after the results.", "structure": {"cell": {"a": 5.479, "b": 9.457, "c": 4.752, "beta": 94.23}, "sites": [["Ag", "4g", 0, 0.3438, 0], ["Fe", "2c", 0, 0, 0.5], ["F", "4i", 0.2789, 0, 0.2832], ["F", "8j", 0.1554, 0.1467, 0.7389]], "relaxed_in": "r²SCAN+U (U = 2.5 eV on Fe)", "starting_structure": "a calculated one, made by putting other elements into a structure from the Materials Project or the Crystallography Open Database and relaxing it with the learned potential PET-OMat"}, "values": {"anisotropy_constant_MJ_per_m3": null}, "ground_state": {"method": "r²SCAN+U", "program": "dft", "energy_above_hull_meV_per_atom": 39, "magnetic_order": "ferrimagnetic"}, "notes_on_the_results": {"notes": ["None of the figures below is given as a value, since it is an oxide or a halide that comes out as a metal, which is often false and then spoils the anisotropy.", "Spin–orbit coupling is added to the collinear state by second variation. In r²SCAN the spin moments within atomic spheres are Ag −0.24, Fe 3.85, F1 0.07, F2 0.03 μB. This calculation leaves out the U, so its moments and gap differ from the ground state's. The net spin moment gives μ₀M = 0.38 T.", "The easiest direction comes out as [1 0 0.65]. Spins along [−0.44 0 1] cost 0.232 meV per magnetic atom more, and along b, the hardest, 0.264. The barrier between the first two is K = 0.302 MJ/m³, to within about 0.021 from the k-points and their smearing.", "Orbital moments within atomic spheres, in second variation, with the spins along [1 0 0.65] and then along [−0.44 0 1], and positive where parallel to the atom's spin: Ag 0.013 and 0.086; Fe 0.007 and 0.002; F2 0.001 and 0.005 μB.", "The remaining notes are on the crystal's structure and ground state.", "Another structure of this formula, one from OQMD in space group P4_2/mnm, lies 15 meV per atom below the crystal.", "The crystal comes out as a metal with its U, which suits insulators: a U favours moments, and an order of charges or orbitals that would open a gap can be missed."]}, "run_times": {"this_property": ["r²SCAN single point with force-theorem magnetic anisotropy, 2 runs (9 atoms, 336 k-points, spin-polarised): 49 s and 1.7 min (2,688-point k-mesh for the non-self-consistent bands) on 16 vCPUs (AMD EPYC).", "pymatgen, Ewald sums of magnetic dipoles: 1 s on 4 vCPUs (AMD EPYC).", "Together these used 40 vCPU-minutes."]}}